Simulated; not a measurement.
{"formula": "PtSb2", "space_group": "Pa-3", "property": "relaxed structure and ground state", "method": {"name": "B3LYP", "program": "dft", "in_general": "The crystal is relaxed with density functional theory in a plane-wave PAW code, using B3LYP, a hybrid functional that was fitted to molecules, with a fifth of exact exchange, with spin. DFT starts from a learned potential's guess (PET-MAD or PET-OMat) where that lies near the starting structure, and from the starting structure too where the guess goes far. A few collinear magnetic orders are tried wherever a moment survives, and the relaxation keeps the starting symmetry unless such an order lowers it. All this is at 0 K, for perfectly ordered crystals, without zero-point energy, spin–orbit coupling, a Hubbard U or long-range dispersion forces. Here r²SCAN relaxes each crystal first and searches its magnetic orders. B3LYP then relaxes it again on a coarser k-mesh, and its energy is corrected to the usual mesh by the change that r²SCAN shows between the two. In HSE06, where we tested it, that leaves an error of about 2 meV per atom in an insulator, and up to 20 in a metal. Where both functionals give a crystal no moments and a gap of over 0.15 eV, and r²SCAN shows that the coarser mesh displaces its structure, that is corrected in the same way."}, "notes": ["B3LYP began from r²SCAN's result, and ran on a coarser k-mesh. Its energy is corrected to the usual mesh by the change that r²SCAN shows between the two, which in a metal leaves it uncertain by 5 to 20 meV per atom."], "caution": "Some of these results are doubtful; see the notes after them.", "values": {"volume_Å3_per_atom": 23.94, "density_g_per_cm3": 10.14, "magnetic_order": "none"}, "structure": {"cell": {"a": 6.599}, "sites": [["Pt", "4a", 0, 0, 0], ["Sb", "8c", 0.3765, 0.3765, 0.3765]], "relaxed_in": "B3LYP", "starting_structure": "a measured one from the Crystallography Open Database", "before_relaxation": {"space_group": "Pa-3", "cell": {"a": 6.442}, "sites": [["Pt", "4a", 0, 0, 0], ["Sb", "8c", 0.3753, 0.3753, 0.3753]]}}, "measured": ["Measured at an unlisted temperature: a = 6.442 Å (Zeitschrift für anorganische und allgemeine Chemie, 1994; COD 9012348). The relaxed volume is 7.5% larger. In the measured cell, the relaxed fractional coordinates put every atom within 0.02 Å of its measured place."], "notes_on_the_results": {"notes": ["Relaxed PtSb₂: space group Pa-3, 12 atoms in the primitive cell, 23.94 Å³ per atom, 10.14 g/cm³", "Neighbours: Pt has 6 Sb at 2.74 Å [octahedron, angles 85 to 95°]. Sb has 3 Pt at 2.74 Å and 1 Sb at 2.82 Å.", "Elemental Sb couldn't be calculated in B3LYP, so there is no formation energy.", "Magnetism: no moments. No lower state with moments came from a search in r²SCAN, or from a start with high spins in B3LYP.", "r²SCAN had relaxed the crystal to 22.93 Å³ per atom.", "Band gap (B3LYP): not settled. The run ends with no gap, but an unscreened hybrid keeps a slight overlap of bands that its start had, so a gap of a few tenths of an eV isn't ruled out."]}, "run_times": {"this_calculation": ["r²SCAN single point, 7 runs (12 atoms): from 5 s (128 k-points, light settings) to 55 s (128 k-points, spin-polarised, light settings) on 4 vCPUs (Intel Xeon), summing to 2.6 min.", "r²SCAN relaxation, 2 runs (12 atoms, 4 steps): 36 s (128 k-points) and 38 s (5×5×5 k-mesh) on 4 vCPUs (Intel Xeon).", "B3LYP single point, 3 runs (12 atoms, 54 k-points): from 63 s to 4.8 min (spin-polarised) on 16 vCPUs (Intel Xeon), summing to 7.9 min.", "B3LYP relaxation (12 atoms, 54 k-points, 6 steps): 9.3 min on 16 vCPUs (Intel Xeon).", "Together these used 4.8 vCPU-hours."]}}